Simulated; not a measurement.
{"formula": "NaCuC2", "space_group": "P4/mmm", "property": "Bader charges", "method": {"name": "r²SCAN, with Bader's analysis of the density", "program": "our DFT code", "known_error": "In our tests on over 100 crystals, our DFT code's and VASP's mean charges of an element differed by 0.01 e in the median, and by about 0.3 e at most, in perchlorates, where our DFT code's match a calculation with all the electrons."}, "notes": ["A Bader charge is not an oxidation state: in a salt it's usually smaller, and in an alloy it also counts how the atoms share the space.", "Our own script averages the atoms' charges, and gives any maximum of the density on a bond between two like atoms of a non-metal or metalloid to those atoms.", "The remaining notes are on the crystal's structure and ground state.", "In an intermetallic compound, boride, carbide or silicide of a transition metal, the gap in r²SCAN can be too wide as well as too narrow."], "structure": {"cell": {"a": 3.725, "c": 4.913}, "sites": [["Na", "1a", 0, 0, 0], ["Cu", "1d", 0.5, 0.5, 0.5], ["C", "2h", 0.5, 0.5, 0.1266]], "relaxed_in": "r²SCAN", "starting_structure": "a calculated one from the Materials Cloud three-dimensional crystals database, as copied in the data set Massive Atomic Diversity"}, "values": {"mean_charges_e": {"Na": 0.87, "Cu": 0.43, "C": -0.65}, "mean_basin_volumes_Å3": {"Na": 9.8, "Cu": 24.1, "C": 17.1}}, "ground_state": {"method": "r²SCAN", "program": "our DFT code", "energy_above_hull_meV_per_atom": 283, "magnetic_order": "none"}, "repeats": [{"of": "Bader's analysis", "report": ["The program critic2 divided VASP's r²SCAN density of our DFT code's structure among the atoms by Bader's method.", "Bader charges, in e, as each element's mean: Na +0.87, Cu +0.41 and C −0.64."]}], "run_times": {"this_property": ["Our DFT code, r²SCAN single point with Bader charges (4 atoms, 500 k-points): 5 s on 4 vCPUs (AMD EPYC)."]}}